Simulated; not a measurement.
{"formula": "Sr3Zn5", "space_group": "C2/m", "property": "Bader charges", "method": {"name": "r²SCAN, with Bader's analysis of the density", "program": "our DFT code", "known_error": "In our tests on over 100 crystals, our DFT code's and VASP's mean charges of an element differed by 0.01 e in the median, and by about 0.3 e at most, in perchlorates, where our DFT code's match a calculation with all the electrons."}, "notes": ["Sites are numbered by element in the order of the structure's list, and are given only where an element's atoms differ by 0.05 e or more.", "A Bader charge is not an oxidation state: in a salt it's usually smaller, and in an alloy it also counts how the atoms share the space.", "Our own script averages the atoms' charges, and gives any maximum of the density on a bond between two like atoms of a non-metal or metalloid to those atoms.", "Electrons between the atoms, as in an electride, count as an atom's unless the density has a maximum there."], "structure": {"cell": {"a": 6.524, "b": 17.678, "c": 7.684, "beta": 106.5}, "sites": [["Sr", "4g", 0, 0.167, 0], ["Sr", "4h", 0, 0.2116, 0.5], ["Sr", "4i", 0.2629, 0, 0.7291], ["Zn", "4i", 0.1738, 0, 0.1381], ["Zn", "8j", 0.0275, 0.3364, 0.1704], ["Zn", "8j", 0.1673, 0.4023, 0.6287]], "relaxed_in": "r²SCAN", "starting_structure": "a calculated one from the Alexandria database"}, "values": {"mean_charges_e": {"Sr": 1.28, "Zn": -0.77}, "charges_of_unlike_sites_e": {"Sr1": 1.3, "Sr2": 1.21, "Sr3": 1.32, "Zn1": -0.63, "Zn2": -0.84, "Zn3": -0.76}, "mean_basin_volumes_Å3": {"Sr": 22.4, "Zn": 29.0}}, "ground_state": {"method": "r²SCAN", "program": "our DFT code", "energy_above_hull_meV_per_atom": 90, "magnetic_order": "none"}, "run_times": {"this_property": ["Our DFT code, r²SCAN single point with Bader charges (16 atoms, 240 k-points): 30 s on 16 vCPUs (Intel Xeon)."]}}